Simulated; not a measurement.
{"formula": "LaCoIrGe2", "space_group": "I-4m2", "property": "Bader charges", "method": {"name": "r²SCAN, with Bader's analysis of the density", "program": "our DFT code", "known_error": "In our tests on over 100 crystals, our DFT code's and VASP's mean charges of an element differed by 0.01 e in the median, and by about 0.3 e at most, in perchlorates, where our DFT code's match a calculation with all the electrons."}, "notes": ["A Bader charge is not an oxidation state: in a salt it's usually smaller, and in an alloy it also counts how the atoms share the space.", "Our own script averages the atoms' charges, and gives any maximum of the density on a bond between two like atoms of a non-metal or metalloid to those atoms.", "Electrons between the atoms, as in an electride, count as an atom's unless the density has a maximum there.", "The values leave out spin–orbit coupling.", "The remaining notes are on the crystal's structure and ground state.", "r²SCAN puts the magnetic metals Cr, Fe and Co too low in energy beside many of their compounds, so one that has been made can seem unstable, most of all where that element is among its competing phases."], "caution": "The crystal's structure or ground state is in some doubt; see the notes after the results.", "structure": {"cell": {"a": 4.219, "c": 10.268}, "sites": [["La", "2a", 0, 0, 0], ["Co", "2c", 0, 0.5, 0.25], ["Ir", "2d", 0, 0.5, 0.75], ["Ge", "4e", 0, 0, 0.3667]], "relaxed_in": "r²SCAN", "starting_structure": "a calculated one from the Alexandria database"}, "values": {"mean_charges_e": {"La": 1.58, "Co": -0.04, "Ir": -1.14, "Ge": -0.2}, "mean_basin_volumes_Å3": {"La": 20.9, "Co": 13.8, "Ir": 21.8, "Ge": 17.4}}, "ground_state": {"method": "r²SCAN", "program": "our DFT code", "energy_above_hull_meV_per_atom": 26, "magnetic_order": "antiferromagnetic"}, "notes_on_the_results": {"notes": ["The remaining notes are on the crystal's structure and ground state.", "Only some starts reach its moments, and DFT often gives such a metal moments that the real one lacks, so this one's may not be real."]}, "run_times": {"this_property": ["Our DFT code, r²SCAN single point with Bader charges (10 atoms, 576 k-points, spin-polarised): 80 s on 16 vCPUs (AMD EPYC)."]}}